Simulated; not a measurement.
{"formula": "FeRuPt6", "space_group": "C2/m", "property": "plasma frequency and Fermi velocity", "method": {"name": "r²SCAN", "program": "The DFT code and BoltzTraP2 26.3.1", "known_error": "In our tests on 28 metals, its plasma frequencies missed the measured ones by 13% in the median and were mostly too high, most of all in the magnets Fe and FeSn, at 1.7 and 2.6 times the measured."}, "notes": ["BoltzTraP2 interpolated the bands from 10586 irreducible k-points. The sums over the Fermi surface are at 300 K, without spin–orbit coupling, averaged over magnetic domains. The plasma frequency is Drude's, unscreened. All electrons are taken to have one mean free path λ, which isn't calculated. Correlations that make electrons heavier are left out.", "These are the figures of the magnetic order that is given, and can change much with that order.", "The remaining notes are on the crystal's structure and ground state.", "r²SCAN puts the magnetic metals Cr, Fe and Co too low in energy beside many of their compounds, so one that has been made can seem unstable, most of all where that element is among its competing phases.", "The magnetic orders were compared without spin–orbit coupling, which is strong on Ru, and can change which is lowest.", "r²SCAN can give a metal moments that are too large, or that the real one lacks, and can choose the wrong order."], "values": {"plasma_frequency_eV": 2.53, "rms_fermi_velocity_1e5_m_per_s": 2.13, "resistivity_times_mean_free_path_1e-16_ohm_m2": 18.2, "lowest_plasma_frequency_eV": 2.3, "highest_plasma_frequency_eV": 2.71, "resistivity_times_mean_free_path_along_best_axis_1e-16_ohm_m2": 16.5, "resistivity_times_mean_free_path_along_worst_axis_1e-16_ohm_m2": 20.8}, "structure": {"cell": {"a": 8.76, "b": 3.895, "c": 7.747, "beta": 116.26}, "sites": [["Fe", "2a", 0, 0, 0], ["Ru", "2c", 0, 0, 0.5], ["Pt", "4i", 0.2486, 0, 0.3734], ["Pt", "4i", 0.2467, 0, 0.8742], ["Pt", "4i", 0.4998, 0, 0.7546]], "relaxed_in": "r²SCAN", "starting_structure": "a calculated one from the Alexandria database"}, "ground_state": {"method": "r²SCAN", "program": "dft", "energy_above_hull_meV_per_atom": 63, "magnetic_order": "antiferromagnetic"}, "notes_on_the_results": {"notes": ["The plasma frequency is 2.71 eV along b, 2.57 at 6° from the normal to the bc plane and 2.30 at 6° from c, with a root mean square of 2.53. On their own k-mesh, these sums have 0.80 states per eV and atom at the Fermi level.", "The resistivity times λ is 16.5 × 10⁻¹⁶ Ω m² along b, 17.8 at 13° from the normal to the bc plane and 20.8 at 13° from c, with a harmonic mean of 18.2."]}, "run_times": {"this_property": ["r²SCAN single point with band energies, 52 runs (16 atoms, 480 k-points, spin-polarised): from 68 s to 3.0 min (both of those: bands at 353 k-points) on 16 vCPUs (AMD EPYC), summing to 96 min.", "BoltzTraP2, band interpolation and Boltzmann transport, 3 runs (16 atoms): from 5 s (24 bands, 166 irreducible k-points) to 11 s (26 bands, 1,262 irreducible k-points) on 4 vCPUs (AMD EPYC), summing to 22 s.", "BoltzTraP2, band interpolation and Boltzmann transport, 2 runs (16 atoms, 26 bands): 45 s (3,782 irreducible k-points) and 5.2 min (10,586 irreducible k-points) on 32 vCPUs.", "Together these used 29 vCPU-hours."]}}